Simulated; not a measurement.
{"material": "amorphous Ga₉₁In₉ oxide", "family": "amorphous oxide semiconductors", "design": {"base": "Ga", "second": "In", "second_percent": 9, "third": null, "third_percent": 0, "fourth": null, "fourth_percent": 0}, "nominal_atomic_percent": {"Ga": 36.4, "In": 3.6, "O": 60.0}, "method": "The learned potential PET-MAD-S 1.6 cooled 6 melts of about 100 atoms (starting temperature 2900 to 3200 K) at 64 to 69 K/ps, with its pressure corrected to DFT's, to 45% of their starting temperature, and then to 300 K in a few ps. r²SCAN+rVV10 then relaxed each glass's atoms and volume at 0 K. Springs kept the hot anions from pairing. So fast a quench leaves more disorder than a real glass has, and the composition may really crystallise or unmix. VASP then calculated the cells in r²SCAN+rVV10 at one k-point, without spin. A cell counts as relaxed if no force is over 0.15 eV/Å. A learned potential proposes how the ions follow a strain or a field, and directions in which it slides are pinned. That can leave one cell's modulus a fifth too high. The moduli are Voigt's averages, an upper bound. Neighbours are counted within 1.32 times the cation's usual distance to its three nearest anions, and their means are over the cations. The mean bond length averages each kind of bond's median. The formation energy is from the elements' crystals and molecules, whose runs had their own cutoff and k-meshes, with no correction. The electrons' responses are plain r²SCAN's. The spectrum is of independent electrons on a finer mesh, with the empty bands raised by HSE06's shift. Tauc's line is fitted where α is 30,000 to 200,000 per cm, and no gap is given where it ends well below the cells' lowest transitions. The index is at 633 nm, from ε∞ in a finite field, with that spectrum's dispersion.", "check_against_measurements": {"summary": "Against measurements on dense films and bulk glasses of oxides and oxynitrides, this method's mean error, and its root-mean-square error in a change, were: density 1% low and 5% (45 cases); Young's modulus 18% low and 21% (29 cases); index 1% high and 3% (34 cases); dielectric constant κ 3% low and 37% (76 cases); Tauc gap 13% low and 23% (31 cases, and 1 with no value). Over amorphous materials of all sorts, they were 1% high and 2% for 50 bond lengths, and 1% high and 13% for 53 coordination numbers. No formation energy or thermal conductivity was compared.", "properties": {"density": {"bar": "met", "least_change_taken_as_resolved": "12%"}, "Young's modulus": {"bar": "missed, with an error in a change of 21% (23% among films), against a bar of 11% and 64% for predicting no change", "least_change_taken_as_resolved": "26%"}, "refractive index": {"bar": "missed, with an error in a change of 4.1% among films, against a bar of 3.5% and 19% for predicting no change", "least_change_taken_as_resolved": "7%"}, "dielectric constant κ": {"bar": "missed, with an error in a change of 37% (45% among films), against a bar of 15% and 90% for predicting no change", "least_change_taken_as_resolved": "57%"}, "mean bond length": {"bar": "missed, with an error in a change of 2.7% among films, against a bar of 2% and 22% for predicting no change", "least_change_taken_as_resolved": "4%"}, "mean coordination number": {"bar": "missed, with an error in a change of 13% (15% among films), against a bar of 10% and 69% for predicting no change", "least_change_taken_as_resolved": "17%"}}}, "density_g_per_cm3": {"mean": 5.471, "standard_error": 0.035, "cells": 6}, "youngs_modulus_gpa": {"mean": 124.507, "standard_error": 3.994, "cells": 6}, "refractive_index": {"mean": 1.916, "standard_error": 0.004, "cells": 4}, "static_dielectric_constant": {"mean": 11.224, "standard_error": 0.231, "cells": 4}, "mean_coordination": {"mean": 4.742, "standard_error": 0.038, "cells": 6}, "mean_bond_length_angstrom": {"mean": 1.925, "standard_error": 0.003, "cells": 6}, "formation_energy_ev_per_atom": {"mean": -1.982, "standard_error": 0.004, "cells": 6}, "reuss_lower_bound_on_youngs_modulus_gpa": 117.85, "neighbours": {"Ga": {"O": {"number": 4.642, "median_distance_angstrom": 1.896}}, "In": {"O": {"number": 5.727, "median_distance_angstrom": 2.155}}, "O": {"Ga": {"number": 2.811, "median_distance_angstrom": 1.896}, "In": {"number": 0.35, "median_distance_angstrom": 2.155}}}, "notes_on_the_results": {"remarks": ["HSE06's highest filled and lowest empty levels at Γ, which may be a defect's, lie 3.33, 3.45, 3.21, 3.22 eV apart in the cells. It puts the six levels on each side of the gap 1.21 eV further apart, on average, than r²SCAN does.", "No Tauc gap is given, since the fitted line ends below the cells' lowest transitions.", "The cells' own indices are 1.920, 1.915, 1.923, 1.906, and those cells' mean density is 5.430 g/cm³."]}, "run_times": ["melt and quench on the learned potential PET-MAD-S 1.6 (with VASP's single points, to correct its pressure), 6 runs (100 atoms): 2,172 to 3,222 s each on 16 vCPUs (AMD EPYC, Intel Xeon).", "r²SCAN+rVV10 relaxation in VASP, 6 runs (100 atoms): 636 to 1,522 s each on 16 vCPUs (AMD EPYC, Intel Xeon).", "r²SCAN response to a field in VASP, 4 runs (100 atoms): 1,965 to 2,255 s each on 16 vCPUs (AMD EPYC, Intel Xeon).", "r²SCAN+rVV10 force constants in VASP, 4 runs (100 atoms): 1,498 to 2,536 s each on 16 vCPUs (AMD EPYC).", "r²SCAN+rVV10 elastic constants in VASP, 6 runs (100 atoms): 1,906 to 3,358 s each on 16 vCPUs (AMD EPYC, Intel Xeon).", "HSE06 levels in VASP, 4 runs (100 atoms): 310 to 449 s each on 16 vCPUs (AMD EPYC, Intel Xeon).", "r²SCAN optical spectrum in VASP, 4 runs (100 atoms): 1,404 to 2,207 s each on 16 vCPUs (AMD EPYC, Intel Xeon)."]}